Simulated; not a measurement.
{"formula": "SrNbF6", "space_group": "C2", "property": "magnetic ordering temperature, exchange couplings and magnons", "method": {"name": "r²SCAN fit to collinear orders' energies, with a classical Monte Carlo", "program": "The DFT code and UppASD 6.0.2", "known_error": "On insulators in our tests, it came within a quarter of the measured ordering temperature for 8 of 17, and was mostly too high."}, "notes": ["These values belong to the calculated collinear order, which may well not be the real one, and another order would have others.", "The couplings are from the energies of collinear orders, with the relaxed crystal held. 15 runs were made, in cells of up to 64 atoms. The k-meshes have 24 to 45 points.", "The model leaves out anisotropy, which can hold a collinear order against a small gain.", "The Curie–Weiss temperature is much rougher than an ordering temperature, and can have the wrong sign where couplings compete.", "A coupling's neighbours are the number of such pairs that an atom of its first site has, on average.", "With the same couplings, quantum spins S would have mean-field and Curie–Weiss temperatures (S + 1)/S times as large as these classical ones.", "The remaining notes are on the crystal's structure and ground state.", "r²SCAN can choose the wrong magnetic order, or give one to a crystal that really has none."], "caution": "Some of these results are doubtful; see the notes after them.", "values": {"neel_temperature_K": null, "mean_field_temperature_K": null, "curie_weiss_temperature_K": -0.13, "model_keeps_the_order": false, "magnon_bandwidth_meV": null, "mean_spins_with_what_they_induce_μB": {"Nb": 1.0}, "chief_couplings": [{"pair": "Nb–Nb", "distance_Å": 4.99, "neighbours": 2, "spins": "opposed", "J_meV": -0.11}, {"pair": "Nb–Nb", "distance_Å": 5.37, "neighbours": 2, "spins": "half opposed", "J_meV": 0.04}, {"pair": "Nb–Nb", "distance_Å": 5.67, "neighbours": 4, "spins": "half opposed", "J_meV": 0.02}, {"pair": "Nb–Nb", "distance_Å": 7.24, "neighbours": 2, "spins": "half opposed", "J_meV": 0.0}, {"pair": "Nb–Nb", "distance_Å": 7.43, "neighbours": 2, "spins": "half opposed", "J_meV": 0.0}, {"pair": "Nb–Nb", "distance_Å": 7.77, "neighbours": 4, "spins": "parallel", "J_meV": 0.0}]}, "structure": {"cell": {"a": 4.993, "b": 10.192, "c": 5.372, "beta": 91.53}, "sites": [["Sr", "2a", 0, 0, 0], ["Nb", "2b", 0, 0.6788, 0.5], ["F", "4c", 0.1165, 0.8212, 0.2769], ["F", "4c", 0.1237, 0.5368, 0.2714], ["F", "4c", 0.1756, 0.1671, 0.2839]], "relaxed_in": "r²SCAN", "starting_structure": "a calculated one from the Alexandria database"}, "ground_state": {"method": "r²SCAN", "program": "dft", "energy_above_hull_meV_per_atom": 66, "magnetic_order": "antiferromagnetic", "kind_of_order_is_decided_in_this_method": false}, "notes_on_the_results": {"notes": ["They are fitted to E = −Σ J e·e over pairs of unit vectors, so a positive J favours parallel spins. There are 7 couplings, out to 7.9 Å, which take in those of longer bonds. Of the couplings, 1 is too small to tell from none, and taken as none. The fit misses the energies by 0.00 meV per spin, where those energies span 0.33 meV per spin.", "All of one atom's couplings add up to: Nb +0.24 meV. In such a sum each counts as positive where it favours this order. In the model, parallel spins lie 0.14 meV per spin above this order, with the structure held.", "Cooled in UppASD, the model ends in a spiral or canted state, 0.03 meV per spin below this order. That gain is 19.1% of the cooled state's energy. In that state the Nb–Nb pairs at 5.37 Å that are opposed in this order have a mean cosine of +0.98, and the Nb–Nb pairs at 5.67 Å that are opposed in this order have a mean cosine of +0.12.", "In a classical Monte Carlo (UppASD) the cooled state orders at 0.52 K, against 1.1 K in mean field. Since that state isn't the collinear order that was calculated, neither of its temperatures is given as a value. Many other orders have almost the same energy, and the order in which the simulated sample began may only be frozen in, so the Monte Carlo's figure is an upper bound.", "The remaining notes are on the crystal's structure and ground state.", "The crystal's relaxation began in space group P312 with 8 atoms in the primitive cell, and didn't keep that symmetry.", "The magnetic order is undecided, since the lowest states are too close to rank with confidence.", "The gap depends on the order: in r²SCAN and on the same k-points, another state, with a net moment of 1.0 μB per formula unit, has a gap that is 0.10 eV narrower.", "Without a U, the gap in r²SCAN of a compound with moments on an open d shell can be several times too narrow."]}, "run_times": {"this_property": ["r²SCAN single point, 15 runs (spin-polarised): from 23 s (32 atoms, 45 k-points) to 77 s (64 atoms, 24 k-points) on 16 vCPUs (AMD EPYC), summing to 12 min.", "UppASD, classical Heisenberg Monte Carlo temperature scan with the model's ground state (4 spins and 32 couplings per cell, supercells of some thousands of spins): 38 s on 16 vCPUs (AMD EPYC).", "Together these used 3.4 vCPU-hours."]}}